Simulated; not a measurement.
{"formula": "In2Te3", "space_group": "P6_1", "property": "relaxed structure and formation energy", "method": {"name": "r²SCAN+rVV10", "program": "dft"}, "notes": ["A learned potential took the relaxation's first steps, and DFT finished it. No distortion of lower symmetry was looked for, except any that an order of spins or orbitals brings, so the crystal may be unstable against one.", "The values with spin–orbit coupling rest on a further run, with no atom moved. All the others leave it out.", "The hull is built from a list of measured and predicted phases of these elements, in the same method. Most of those were relaxed by a learned potential and then loosely by DFT, which in a few left the potential's cell as it was.", "A label such as In1 counts that element's sites, in the structure's order.", "The formation energy is relative to fcc In and trigonal Te.", "Without spin–orbit coupling, a narrow gap in r²SCAN+rVV10 of a compound of Sb, Te, Hg or Tl can be too wide as well as too narrow.", "With spin–orbit coupling a gap in r²SCAN+rVV10 is usually too narrow, so it needn't be nearer the real one than the gap without."], "caution": "Some of these results are doubtful; see the notes after them.", "values": {"formation_energy_eV_per_atom": -0.395, "energy_above_hull_meV_per_atom": 25, "cohesive_energy_eV_per_atom": 2.96, "band_gap_eV": 1.13, "gap_is_direct": false, "least_direct_gap_eV": 1.21, "density_g_per_cm3": 5.66, "volume_Å3_per_atom": 35.96, "magnetic_order": "none", "formation_energy_with_spin_orbit_eV_per_atom": -0.391, "band_gap_with_spin_orbit_eV": 0.95, "least_direct_gap_with_spin_orbit_eV": 1.01, "dimensions_of_bonding": 3, "is_polar": true, "nearest_neighbours_Å": {"In–Te": 2.76}, "neighbours": {"In1": "5 Te at 2.80 to 3.26 Å [InTe₅ trigonal bipyramid]", "In2": "4 Te at 2.76 to 2.84 Å [InTe₄ tetrahedron, angles 96 to 118°]", "Te1": "3 In (1 at 2.76, 1 at 2.80 and 1 at 3.26 Å, the nearest two 104° apart)", "Te2": "3 In (1 at 2.82, 1 at 2.84 and 1 at 2.85 Å)", "Te3": "3 In (1 at 2.79, 1 at 2.80 and 1 at 3.09 Å)"}, "shortest_distances_of_other_pairs_Å": {"In–In": 3.95}, "lowest_mixture_of_other_formulas": [{"formula": "In7Te10", "space_group": "R32", "share_of_atoms": 0.907, "formation_energy_eV_per_atom": -0.424, "structure_is_from": "the Materials Project"}, {"formula": "In2Te5", "space_group": "I4/m", "share_of_atoms": 0.093, "formation_energy_eV_per_atom": -0.309, "structure_is_by_analogy": true}], "energy_above_that_mixture_meV_per_atom": 18}, "measured": ["Measured on In2Te3 (F-43m): band gap 1.03 eV (polycrystal, spectroscopic ellipsometry).", "Measured on In2Te3 (defect zincblende, F-43m): band gap 1.12 eV.", "Measured on In2Te3 (F-43m): band gap 1.2 eV.", "Measured on In2Te3 (F-43m): cohesive energy 2.72 eV per atom (heats of formation).", "Measured on In2Te3 (F-43m): density 5.8 g/cm³.", "Measured on In2Te3 (F-43m): density 5.798 g/cm³ (X-ray).", "Measured on In2Te3 (ZnS type, F-43m): formation enthalpy -199 kJ/mol (298 K).", "Measured on In2Te3 (F-43m): formation enthalpy -45.8 kcal/mol (298 K).", "Measured on In2Te3 (β, F-43m): formation enthalpy -199 kJ/mol.", "Measured on In2Te3 (F-43m): smallest direct gap 1.14 eV (298 K).", "Measured on In2Te3 (F-43m): volume 35.18 Å³/atom (diffraction)."], "structure": {"cell": {"a": 7.694, "c": 21.04}, "sites": [["In", "6a", 0.0145, 0.315, 0], ["In", "6a", 0.0125, 0.6772, 0.1323], ["Te", "6a", 0.0241, 0.6582, 0.3463], ["Te", "6a", 0.0503, 0.7019, 0.9977], ["Te", "6a", 0.0773, 0.3528, 0.1453]], "relaxed_in": "r²SCAN+rVV10", "before_relaxation": {"source": "a guess, made by putting other elements into another crystal's structure, and relaxing or resizing it with learned potentials", "space_group": "P6_1", "cell": {"a": 7.74, "c": 21.194}, "sites": [["In", "6a", 0.0086, 0.3086, 0], ["In", "6a", 0.0131, 0.6726, 0.1325], ["Te", "6a", 0.0297, 0.6597, 0.3462], ["Te", "6a", 0.0437, 0.6945, 0.9982], ["Te", "6a", 0.0746, 0.3463, 0.1445]]}}, "notes_on_the_results": {"notes": ["Through its 5 Te, In1 shares edges with 3 In, and corners with 4 In (In–Te–In 104 to 111°). Through its 4 Te, In2 shares an edge with 1 In, and corners with 6 In (In–Te–In 100 to 111°).", "The crystal lies 25 meV per atom above another structure of this formula, one from our own calculations in space group Cc. That structure has a formation energy of −0.420 eV per atom and 36.0 Å³ per atom, and is listed with 10 atoms in its primitive cell. On its own mesh of k-points, that structure's gap is 1.0 eV in r²SCAN+rVV10 (a full calculation, which looks between those k-points, may find it up to 1 eV narrower, or closed).", "The relaxed crystal is itself among the listed phases, one built by analogy with a form of In₂Se₃.", "No moments survive from a start with parallel spins.", "The band gap is indirect, from Γ to K. The least direct gap lies at Γ.", "Its band edges weren't searched for again with spin–orbit coupling, so its gap with that may be too wide."], "on_the_method": {"known_error": "On compounds with a large volume per atom in our tests, it missed measured formation enthalpies by 0.06 eV per atom and volumes by 1.7% on average. Its competing phases and elements may have used any of our builds. Put on one zero, their energies agreed within 0.13 meV per atom in nine of ten, but about one magnetic run in fifty ended in another state."}}, "run_times": {"relaxation_and_ground_state": ["The learned potential PET-MAD, first guess at the structure, which DFT may not use (30 atoms): 13 s on 4 vCPUs (AMD EPYC).", "r²SCAN+rVV10 single point (30 atoms, 18 k-points, spin-polarised): 36 s on 16 vCPUs (Intel Xeon).", "r²SCAN+rVV10 single point (30 atoms, 9 k-points): 24 s on 4 vCPUs (Intel Xeon).", "r²SCAN+rVV10 relaxation, 2 runs (30 atoms): 49 s (50 k-points, 2 steps) and 1.7 min (18 k-points, 8 steps) on 16 vCPUs (Intel Xeon).", "r²SCAN+rVV10 single point with band energies, 2 runs (30 atoms, 18 k-points): 36 s (bands at 17 k-points) and 46 s (bands at 8 k-points) on 16 vCPUs (Intel Xeon).", "r²SCAN+rVV10+SOC single point with band energies (30 atoms, 9 k-points, bands at 8 k-points): 44 s on 16 vCPUs (AMD EPYC).", "Together these used 85 vCPU-minutes."]}}